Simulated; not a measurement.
{"series": "Responses to fields and strains: Fluorite oxides with 4 Y on cation sites and 2 anion vacancies, in a cell of 32 formula units, as a (001) film at -2% strain", "what_changes": "the host", "about": "These values are gathered from the members' own records, and the series may have further members that aren't given here. A pair of members is compared in the methods that have both. The methods disagree on it if two put it in opposite orders, each by more than any stated margin, and it's otherwise too close to tell if one is within that margin. Signs are counted likewise. A percentage is null where the mean size is within the margin. Agreement between methods doesn't show that they're right.", "quantities": [{"quantity": "the polar phase's static permittivity normal to the film", "methods_and_checks": ["DFT, for one domain at 0 K, from structures that the learned potential PET-MAD proposed. Each functional has its own relaxations. Against measurements, the static permittivity of stress-free cells in r²SCAN+rVV10 had errors of −31 to +145% (8 values) in HfO2 and its alloys and −11 to +27% (6 values) in ZrO2 and its alloys."], "members": [{"member": "Hf0.5Zr0.5O2", "r²SCAN+rVV10": 27.7, "r²SCAN": 27.5, "PBEsol": 29.5}, {"member": "HfO2", "r²SCAN+rVV10": 23.8, "r²SCAN": 24.3, "PBEsol": 25.3, "LDA": 25.5}, {"member": "ZrO2", "note": "Its own record lists a doubt. Of two searches for the stress-free polar phase, before any neutral vacancy was added, the less distorted cell was kept, which lay 15% of the way to another phase or variant. The other, at 28%, was 20 meV per formula unit lower in r²SCAN+rVV10. The polar phase's ions don't respond linearly to fields of ±1 MV/cm in r²SCAN+rVV10, so its linear values may hold only for much smaller ones. The polar phase's ions don't respond linearly to strains of ±0.5% in r²SCAN+rVV10, so its linear values may hold only for much smaller ones.", "r²SCAN+rVV10": 50.9, "r²SCAN": 37.7, "PBEsol": 49.6}], "agreement": {"margin": 0.4, "all methods": {"on_each_member's_sign": {"agree": 3, "disagree": 0}, "on_each_pair's_order": {"agree": 3, "disagree": 0}}, "r²SCAN against r²SCAN+rVV10": {"on_each_member's_sign": {"agree": 3, "disagree": 0}, "on_each_pair's_order": {"agree": 3, "disagree": 0}, "mean_difference": -4.3, "mean_absolute_difference_as_percent_of_the_mean_size": 13.6, "mean_absolute_difference_in_changes_between_members_as_percent_of_their_mean_size": 50.6}, "PBEsol against r²SCAN+rVV10": {"on_each_member's_sign": {"agree": 3, "disagree": 0}, "on_each_pair's_order": {"agree": 3, "disagree": 0}, "mean_difference": 0.667, "mean_absolute_difference_as_percent_of_the_mean_size": 4.5, "mean_absolute_difference_in_changes_between_members_as_percent_of_their_mean_size": 11.4}}}, {"quantity": "the polar phase's e33, in C/m²", "methods_and_checks": ["DFT, for one domain at 0 K, from structures that the learned potential PET-MAD proposed. Each functional has its own relaxations. Signs are for an axis along the polarisation, as counted from the fluorite structure. This quantity wasn't checked against measurements in HfO2 or ZrO2."], "members": [{"member": "Hf0.5Zr0.5O2", "r²SCAN": -0.08, "PBEsol": -0.14}, {"member": "HfO2", "r²SCAN": -0.15, "PBEsol": -0.3, "LDA": -0.44}, {"member": "ZrO2", "note": "Its own record lists a doubt. Of two searches for the stress-free polar phase, before any neutral vacancy was added, the less distorted cell was kept, which lay 15% of the way to another phase or variant. The other, at 28%, was 20 meV per formula unit lower in r²SCAN+rVV10. The polar phase's ions don't respond linearly to fields of ±1 MV/cm in r²SCAN+rVV10, so its linear values may hold only for much smaller ones. The polar phase's ions don't respond linearly to strains of ±0.5% in r²SCAN+rVV10, so its linear values may hold only for much smaller ones.", "r²SCAN": 0.29, "PBEsol": 0.7}]}, {"quantity": "the polar phase's d33 with its plane clamped, in pm/V", "methods_and_checks": ["DFT, for one domain at 0 K, from structures that the learned potential PET-MAD proposed. Each functional has its own relaxations. Signs are for an axis along the polarisation, as counted from the fluorite structure. This quantity wasn't checked against measurements in HfO2 or ZrO2."], "members": [{"member": "Hf0.5Zr0.5O2", "r²SCAN": -0.13, "PBEsol": -0.3}, {"member": "HfO2", "PBEsol": -0.66, "LDA": -0.94}, {"member": "ZrO2", "note": "Its own record lists a doubt. Of two searches for the stress-free polar phase, before any neutral vacancy was added, the less distorted cell was kept, which lay 15% of the way to another phase or variant. The other, at 28%, was 20 meV per formula unit lower in r²SCAN+rVV10. The polar phase's ions don't respond linearly to fields of ±1 MV/cm in r²SCAN+rVV10, so its linear values may hold only for much smaller ones. The polar phase's ions don't respond linearly to strains of ±0.5% in r²SCAN+rVV10, so its linear values may hold only for much smaller ones.", "r²SCAN": 0.69, "PBEsol": 1.72}]}, {"quantity": "the tetragonal phase's static permittivity normal to the film, with its fourfold axis along the film's normal", "methods_and_checks": ["DFT, for one domain at 0 K, from structures that the learned potential PET-MAD proposed. Each functional has its own relaxations. Against measurements, the static permittivity of stress-free cells in r²SCAN+rVV10 had errors of −31 to +145% (8 values) in HfO2 and its alloys and −11 to +27% (6 values) in ZrO2 and its alloys."], "members": [{"member": "Hf0.5Zr0.5O2", "note": "In r²SCAN and PBEsol the tetragonal cell has distorted with the cell's own period, and only 62 to 76% of the Hf and Zr that could have eight bonds keep them. That can halve its permittivity.", "r²SCAN+rVV10": 23.2, "r²SCAN": 23.3, "PBEsol": 25.1, "LDA": 24.3}, {"member": "HfO2", "note": "In every method the tetragonal cell has distorted with the cell's own period, and only 52 to 57% of the Hf and Zr that could have eight bonds keep them. That can halve its permittivity.", "r²SCAN+rVV10": 25.0, "r²SCAN": 25.3, "PBEsol": 26.6, "LDA": 26.8}, {"member": "ZrO2", "r²SCAN+rVV10": 24.2, "r²SCAN": 24.6, "PBEsol": 26.1, "LDA": 25.8}], "agreement": {"margin": 0.2, "all methods": {"on_each_member's_sign": {"agree": 3, "disagree": 0}, "on_each_pair's_order": {"agree": 3, "disagree": 0}}, "r²SCAN against r²SCAN+rVV10": {"on_each_member's_sign": {"agree": 3, "disagree": 0}, "on_each_pair's_order": {"agree": 3, "disagree": 0}, "mean_difference": 0.267, "mean_absolute_difference_as_percent_of_the_mean_size": 1.1, "mean_absolute_difference_in_changes_between_members_as_percent_of_their_mean_size": 16.7}, "PBEsol against r²SCAN+rVV10": {"on_each_member's_sign": {"agree": 3, "disagree": 0}, "on_each_pair's_order": {"agree": 3, "disagree": 0}, "mean_difference": 1.8, "mean_absolute_difference_as_percent_of_the_mean_size": 7.5, "mean_absolute_difference_in_changes_between_members_as_percent_of_their_mean_size": 16.7}, "LDA against r²SCAN+rVV10": {"on_each_member's_sign": {"agree": 3, "disagree": 0}, "on_each_pair's_order": {"agree": 3, "disagree": 0}, "mean_difference": 1.5, "mean_absolute_difference_as_percent_of_the_mean_size": 6.2, "mean_absolute_difference_in_changes_between_members_as_percent_of_their_mean_size": 38.9}}}, {"quantity": "the monoclinic phase's static permittivity normal to the film, with its long axis (when stress-free) along the film's normal and its twofold axis in the film's plane", "methods_and_checks": ["DFT, for one domain at 0 K, from structures that the learned potential PET-MAD proposed. Each functional has its own relaxations. Against measurements, the static permittivity of stress-free cells in r²SCAN+rVV10 had errors of −31 to +145% (8 values) in HfO2 and its alloys and −11 to +27% (6 values) in ZrO2 and its alloys."], "members": [{"member": "Hf0.5Zr0.5O2", "r²SCAN+rVV10": 15.5, "r²SCAN": 15.8, "PBEsol": 16.2, "LDA": 15.4}, {"member": "HfO2", "r²SCAN+rVV10": 14.8, "r²SCAN": 15.1, "PBEsol": 15.5, "LDA": 14.7}, {"member": "ZrO2", "r²SCAN+rVV10": 16.4, "r²SCAN": 16.7, "PBEsol": 17.0, "LDA": 16.1}], "agreement": {"margin": 0.2, "all methods": {"on_each_member's_sign": {"agree": 3, "disagree": 0}, "on_each_pair's_order": {"agree": 3, "disagree": 0}}, "r²SCAN against r²SCAN+rVV10": {"on_each_member's_sign": {"agree": 3, "disagree": 0}, "on_each_pair's_order": {"agree": 3, "disagree": 0}, "mean_difference": 0.3, "mean_absolute_difference_as_percent_of_the_mean_size": 1.9, "mean_absolute_difference_in_changes_between_members_as_percent_of_their_mean_size": 0.0}, "PBEsol against r²SCAN+rVV10": {"on_each_member's_sign": {"agree": 3, "disagree": 0}, "on_each_pair's_order": {"agree": 3, "disagree": 0}, "mean_difference": 0.667, "mean_absolute_difference_as_percent_of_the_mean_size": 4.3, "mean_absolute_difference_in_changes_between_members_as_percent_of_their_mean_size": 6.2}, "LDA against r²SCAN+rVV10": {"on_each_member's_sign": {"agree": 3, "disagree": 0}, "on_each_pair's_order": {"agree": 3, "disagree": 0}, "mean_difference": -0.167, "mean_absolute_difference_as_percent_of_the_mean_size": 1.1, "mean_absolute_difference_in_changes_between_members_as_percent_of_their_mean_size": 12.5}}}]}